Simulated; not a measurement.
{"formula": "K2P3", "space_group": "Fddd", "property": "electronic permittivity and Born charges", "method": {"name": "HSE06 perturbation theory, with the ions held, on the structure from r²SCAN+rVV10", "program": "dft", "known_error": "In our tests of HSE06 on 19 crystals without moments, the electronic permittivity was typically 2% from the measured one, and at worst 35% too low."}, "notes": ["The indices and the reflectance, at normal incidence, hold well below the gap and above the vibrations, and the polarisability is by Clausius and Mossotti's relation. A single permittivity is a mean over directions, and the single index and the reflectance follow from the mean electronic permittivity. The principal indices are listed lowest first, and the birefringence is their spread.", "Tensors have x along a and y in the plane of a and b, and a Born tensor is that of the atom at its site's listed position, with a row for each direction of the field. An element's sites are numbered in the structure's order.", "The structure's stability wasn't tested in HSE06.", "The remaining notes are on the crystal's structure and ground state.", "The gap in r²SCAN+rVV10 is typically 20 to 30% too narrow, by our tests."], "caution": "Some of these results are doubtful; see the notes after them.", "structure": {"origin_choice": 2, "cell": {"a": 8.242, "b": 14.646, "c": 18.573}, "sites": [["K", "16g", 0.125, 0.125, 0.2508], ["K", "16g", 0.125, 0.125, 0.4891], ["P", "16f", 0.125, 0.4782, 0.125], ["P", "32h", 0.1021, 0.3014, 0.8769]], "relaxed_in": "r²SCAN+rVV10", "starting_structure": "a calculated one from the Materials Project"}, "values": {"electronic_permittivity": 4.57, "refractive_index": 2.14, "principal_refractive_indices": [1.888, 2.239, 2.263], "birefringence": 0.375, "reflectance_below_the_gap": 0.131, "electronic_polarisability_Å3_per_formula_unit": 18.2, "electronic_permittivity_tensor": [[5.01, 0, 0], [0, 5.12, 0], [0, 0, 3.56]], "born_charges_e": [{"site": "K1", "mean": 1.33, "tensor": [[1.6, 0.36, 0], [0.36, 1.2, 0], [0, 0, 1.19]]}, {"site": "K2", "mean": 0.97, "tensor": [[0.55, 0.38, 0], [0.38, 0.98, 0], [0, 0, 1.38]]}, {"site": "P1", "mean": -0.8, "tensor": [[0.11, 0, -0.22], [0, -1.68, 0], [-0.02, 0, -0.83]]}, {"site": "P2", "mean": -0.75, "tensor": [[-1.13, 0.74, -0.17], [0.79, -0.25, -0.03], [-0.03, 0, -0.87]]}]}, "ground_state": {"method": "r²SCAN+rVV10", "program": "dft", "energy_above_hull_meV_per_atom": 0, "magnetic_order": "none"}, "notes_on_the_results": {"notes": ["Where the gap without exact exchange is narrow or closed, as it is here, HSE06's electronic permittivity can be far off."]}, "run_times": {"this_property": ["HSE06 single point (20 atoms, 3×3×3 k-mesh): 32 s on 16 vCPUs (Intel Xeon).", "HSE06 DFPT permittivity and Born charges with their ground state (20 atoms, 3×3×3 k-mesh, further k-points of its own for the field's response): 1.7 min on 32 vCPUs (Intel Xeon).", "Together these used 64 vCPU-minutes."]}}